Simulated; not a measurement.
{"formula": "SrGa2I4", "space_group": "C2/m", "property": "refractive index and optical absorption", "method": {"name": "r²SCAN+rVV10 by independent particles, moved to HSE06's gap, without excitons, local fields, phonons or spin–orbit coupling", "program": "dft", "known_error": "In our tests on 54 crystals with direct gaps over 1.2 eV, it missed the refractive index measured below the gap by 3% on average, while Abbe numbers were about a quarter too high, and absorption near the edge was often only half the measured."}, "notes": ["If p, d or f levels of I form a band edge, spin–orbit coupling mixes them, which can brighten a weak or forbidden transition, though not one that parity forbids, and can shrink the spread between polarisations.", "The onsets share the error of HSE06's gap. In our tests on 31 oxides and halides of Zn, Cd, Ga, In, Ge, Sn or Sb, HSE06's gap was nearly always narrower than the measured one, by 0.55 eV on average.", "Coordinates of k are in the reciprocal axes of the conventional cell.", "The remaining notes are on the crystal's structure and ground state.", "The gap of a halide in r²SCAN+rVV10 is typically 25 to 35% too narrow, by our tests."], "caution": "Some of these results are doubtful; see the notes after them.", "structure": {"cell": {"a": 17.173, "b": 4.696, "c": 7.848, "beta": 116.8}, "sites": [["Sr", "2a", 0, 0, 0], ["Ga", "4i", 0.2652, 0, 0.2871], ["I", "4i", 0.1227, 0, 0.4633], ["I", "4i", 0.377, 0, 0.0405]], "relaxed_in": "r²SCAN+rVV10", "starting_structure": "a calculated one from the Alexandria database"}, "values": {"refractive_index_at_long_wavelengths": 2.23, "electronic_permittivity": 4.97, "refractive_index_at_589_nm": 2.37, "refractive_index_at_589_nm_by_polarisation": {"nearly perpendicular to the ab plane": 2.34, "along b": 2.38, "at 9° from a": 2.39}, "birefringence_at_long_wavelengths": 0.042, "birefringence_at_589_nm": 0.053, "abbe_number": 11, "onset_of_direct_absorption_at_1_per_μm_eV": 3.35, "onset_above_band_gap_eV": 0.33, "onset_of_direct_absorption_at_10_per_μm_eV": 3.8, "direct_absorption_at_589_nm_per_μm": 0, "efficiency_of_an_ideal_solar_cell_0.5_μm_thick_by_direct_absorption_percent": 2.5}, "ground_state": {"method": "r²SCAN+rVV10", "program": "dft", "energy_above_hull_meV_per_atom": 116, "magnetic_order": "none"}, "notes_on_the_results": {"notes": ["Every transition is moved up by 0.39 eV, which makes the least direct gap 3.03 eV, as in HSE06. That is also its band gap.", "The transition across r²SCAN+rVV10's least direct gap, at the zone-boundary point k = (1, 0, 0), is weak: its Kane energy 2|p|²/m is 0.87 eV, as a mean over polarisations. The first transition at that point whose mean Kane energy is 1 eV or more lies 1.01 eV higher.", "Direct absorption that is under 1 per μm, but can still matter in a thick piece, begins at the least direct gap of 3.03 eV.", "Some polarisation reaches 1 per μm at 3.08 eV, and at 3.62 eV all of them do, a spread of 0.54 eV. The first polarisation lies nearly perpendicular to the bc plane and the last along b, 90° apart.", "Up to 10 eV, the mean ε₂, smoothed by 0.1 eV, has peaks of 12 at 5.3 eV and 3.8 at 8.3 eV.", "Sunlight (AM1.5G) offers 1.7 mA/cm² above the band gap of 3.03 eV, of which a film 500 nm thick on a mirror, with no reflection at its front, absorbs 1.0. With only the radiative loss of a perfect absorber with that gap, a film's efficiency would be 2.5%.", "Spin–orbit coupling, which is left out, narrows the least direct gap by 0.10 eV, and may move the onsets by as much."]}, "run_times": {"this_property": ["HSE06 single point with band energies (7 atoms, 36 k-points, bands at 4 k-points): 24 s on 16 vCPUs (Intel Xeon).", "r²SCAN+rVV10 single point with independent-particle optics (7 atoms, 60 k-points, 30-point k-mesh for the optics, 105 bands, k·p interpolation between the k-points): 1.8 min on 4 vCPUs (Intel Xeon).", "r²SCAN+rVV10 single point with independent-particle optics (7 atoms, 60 k-points, 1 k-point for the optics, 24 empty bands): 43 s on 4 vCPUs (Intel Xeon).", "Together these used 17 vCPU-minutes."]}}